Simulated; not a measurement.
{"material": "amorphous Ta₅₆Ti₄₄ oxide", "nominal_atomic_percent": {"O": 69.51, "Ta": 17.07, "Ti": 13.41}, "how_its_cells_were_made": "The learned potential PET-MAD-S 1.6 cooled 6 melts of about 100 atoms (starting temperature 3600 to 4200 K) at 80 to 93 K/ps, with its pressure corrected to DFT's, to 45% of their starting temperature, and then to 300 K in a few ps. VASP, in r²SCAN+rVV10 without spin, then relaxed each glass's atoms and volume at 0 K. Springs kept the hot anions from pairing. So fast a quench leaves more disorder than a real glass has, and the composition may really crystallise or unmix.", "cells": 6, "density": {"method": "The volume that VASP's r²SCAN+rVV10 gave after the learned potential's quench.", "known_error": "It was 4% from the measured density (root mean square) in 45 oxide glasses and dense films.", "g_per_cm3": 6.27}, "thermal_conductivity": {"method": "Calculated by the harmonic theory of Allen and Feldman, in r²SCAN+rVV10 without spin, by our plane-wave PAW DFT code. That relaxed each cell's atoms again at its volume, to 0.003 eV/Å, and found its force constants by perturbation theory, at 500 eV and Γ. They were interpolated to 4×4×4 wavevectors, with the long-ranged forces of the Born charges. A mode's diffusivity sums its couplings to the others by the heat flux, and we gave that sum's delta function a Gaussian's standard deviation of 1.1 to 1.2 meV, which is four spacings of the lower half of the modes. The modes have Bose–Einstein statistics, and the structure is frozen at every temperature. Anharmonicity, the long free paths of sound waves, any electrons' heat and a film's interfaces are left out.", "known_error": "It usually reads low, and it failed its check on films. For about 55 bulk oxide glasses at room temperature, it gave a median 0.8 of the measured value, and 0.65 to 1.1 for eight in ten. About a quarter of those were measured as diffusivities, which we multiplied by our own heat capacities. For 19 oxide and nitride films the median was 0.8 too, but that range was 0.5 to 1.6, and it predicted the changes between one laboratory's films no better than assuming none. In–Zn and In–Ga–Zn oxides read 0.45 to 0.75, and no oxide of Hf or Zr could be checked. Other temperatures are nearly unchecked, and the cold values can be much lower still, as Si₃N₄'s was at 100 K.", "numerical_tests": "In tests on three to fourteen oxide cells each, other k-points, a higher cutoff or HSE06 moved the value at 300 K by under 2%. Twice the atoms moved Al₂O₃'s by 2%, and SiO₂'s by −1 ± 8%. VASP's force constants, with our own sum, agreed within 3% in two cells.", "cautions": ["Some of these results are doubtful; see the notes after them."], "at_300_k_w_per_m_k": 0.779, "its_standard_error_over_the_cells": 0.01, "by_cell_at_300_k_w_per_m_k": {"1": 0.725, "2": 0.772, "3": 0.82, "4": 0.757, "5": 0.806, "6": 0.796}, "thermal_diffusivity_at_300_k_mm2_per_s": 0.329, "by_temperature_w_per_m_k": {"100 K": 0.371, "150 K": 0.522, "200 K": 0.634, "250 K": 0.718, "300 K": 0.779, "400 K": 0.86, "500 K": 0.907, "600 K": 0.937}, "notes_on_the_results": {"cautions": ["In cell 4, some interpolated modes away from Γ are imaginary, and are left out."]}}, "minimum_thermal_conductivity": {"method": "Cahill and Pohl's formula, for comparison, with the speeds of sound from Voigt's averages of VASP's r²SCAN+rVV10 elastic constants. For those a learned potential proposed how the ions follow a strain.", "known_error": "For about 75 oxides and nitrides, the value at 300 K was a median 1.0 times the measured one, and 0.7 to 1.6 for eight in ten. Such cells' Young's moduli average about a fifth under the measured ones, so the speeds are probably a tenth low.", "longitudinal_and_transverse_speeds_km_per_s": [4.46, 2.46], "at_300_k_w_per_m_k": 0.87, "at_high_temperature_w_per_m_k": 0.95}, "thermodynamics": {"method": "Our harmonic sums over the same r²SCAN+rVV10 modes of our DFT code, at constant volume.", "known_error": "They weren't checked against measurements. They leave out anharmonicity, expansion, the glass transition and the configurational entropy.", "heat_capacity_j_per_g_k": {"100 K": 0.152, "150 K": 0.231, "200 K": 0.294, "250 K": 0.342, "300 K": 0.378, "400 K": 0.425, "500 K": 0.453, "600 K": 0.47}, "vibrational_entropy_at_300_k_j_per_k_and_mole_of_atoms": 19.0, "zero_point_energy_mev_per_atom": 73.2}, "vibrations": {"method": "Our sums over the same harmonic r²SCAN+rVV10 modes and Allen–Feldman diffusivities of our DFT code, with the cells pooled. A participation ratio is 1 where all atoms share a mode's energy equally.", "known_error": "They weren't checked against measurements. In four cells of various glasses, VASP's wavenumbers agreed within about 5 cm⁻¹ (root mean square). So small a cell describes the lowest band poorly, and overstates a localised mode's participation ratio.", "columns": ["per cent of the modes", "their mean diffusivity in mm²/s", "per cent of the conductivity at 300 K", "their mean participation ratio at Γ", "per cent of the infrared intensity at Γ, by the Born charges of every cell"], "by_wavenumber_per_cm": {"0 to 100": [8.9, 0.527, 19.4, 0.22, 0.7], "100 to 200": [16.2, 0.35, 22.5, 0.36, 4.3], "200 to 300": [17.1, 0.334, 21.1, 0.42, 12.3], "300 to 400": [14.1, 0.291, 13.6, 0.38, 14.6], "400 to 500": [13.2, 0.249, 9.4, 0.34, 16.5], "500 to 600": [9.4, 0.235, 5.3, 0.26, 19.1], "600 to 700": [9.0, 0.256, 4.5, 0.25, 20.3], "700 to 800": [4.0, 0.25, 1.5, 0.21, 6.4], "800 to 900": [4.5, 0.364, 2.0, 0.23, 4.0], "900 to 1000": [3.3, 0.229, 0.7, 0.14, 1.7], "1000 to 1100": [0.3, 0.027, 0.0, 0.06, 0.1]}}, "dielectric_response": {"method": "Perturbation theory in r²SCAN+rVV10 by our DFT code, on a shifted 2×2×2 mesh, with the ions' part from the harmonic modes at Γ. One soft mode can dominate that part in a cell, so these are medians over every cell.", "known_error": "These weren't themselves checked against measurements. In 356 oxide cells both constants were a median 2% above those of a method in VASP, whose static constant erred by about 25% against measured oxides. That one was 1.6 to 1.8 times too high for five of nine films with much La or Zr, and only 0.4 to 0.6 of the four highest measured constants, those of Nb₂O₅, SrTa₂O₆, LaLuO₃ and a bismuth borate.", "electronic_dielectric_constant": 4.79, "static_dielectric_constant": 23.8, "mean_born_charges_e": {"O": -2.56, "Ta": 6.37, "Ti": 5.17}}, "run_times": ["r²SCAN+rVV10 relaxation, perturbation theory with a field and Allen–Feldman sums in our DFT code, 6 runs (98 to 102 atoms): 495 to 653 s each on 16 vCPUs (AMD EPYC)."]}